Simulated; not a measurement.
{"formula": "Mg2P2O7", "space_group": "C2/m", "property": "point defect", "of": {"defect": "interstitial Li"}, "method": {"name": "r²SCAN supercell at one k-point, searched from several starting structures in PBEsol, corrected for its size, and set against HSE06's band edges", "program": "VASP 6.6.1, with our DFT code for the band edges and the permittivity, and pydefect 0.10.1 for the correction", "known_error": "This sort of defect wasn't checked systematically, but donors' levels deeper than 0.1 eV were 0.4 eV from measured ones on average, and anion vacancies' 0.6 eV; formation energies were 0.5 eV off for Schottky and Frenkel pairs, nearly all in halides, and a like calculation of neutral oxygen vacancies was 0.8 eV off."}, "notes": ["Charges from +1 to −1 were calculated, in a supercell of 88 atoms whose images lie 9.8 Å apart. There, at one mean-value k-point, away from Γ, VASP relaxed seven defect structures with PBEsol, and then, with r²SCAN, the best at each charge that the defect held. A relaxation stops, often at its first step in the second functional, once it is predicted to gain under 4 meV more in the first or 8 meV in the second, and that gain is counted. One that runs out of steps may have up to 50 meV left. The size correction (after Kumagai and Oba) uses a static permittivity of 6.1 to 11.6 by axis.", "Only its likeliest places were calculated, so a lower one may have been missed. Only the nearest neighbours are listed, so longer bonds may be left out. HSE06 often makes so wide a gap too narrow, by a few tenths of an eV or, in the widest, by over 2 eV, so levels may lie further from one edge or both than is given, and one just inside the true gap may be missed. The edges' error also passes into the formation energies of charged states, and of those with a shallow or localised carrier.", "The remaining notes are on the crystal's structure and ground state.", "The gap in r²SCAN is typically 20 to 30% too narrow, by our tests."], "caution": "Some of these results are doubtful; see the notes after them.", "structure": {"cell": {"a": 6.462, "b": 8.288, "c": 4.507, "beta": 103.66}, "sites": [["Mg", "4g", 0, 0.3121, 0], ["P", "4i", 0.2198, 0, 0.4065], ["O", "2c", 0, 0, 0.5], ["O", "4i", 0.3811, 0, 0.7131], ["O", "8j", 0.2264, 0.1524, 0.2203]], "relaxed_in": "r²SCAN", "starting_structure": "a calculated one from the Materials Project"}, "values": {"host_band_gap_eV": 7.5, "stable_charges": [1, 0], "further_charges_may_be_stable": true, "transition_levels": [{"charges": "+1/0", "above_valence_band_eV": null, "below_conduction_band_eV": null}], "formation_energy_with_fermi_level_at_valence_band_top_eV": {"+1": -2.13, "0": null}, "formation_energy_with_fermi_level_in_mid_gap_eV": 1.62, "growth_for_these_energies": {"favours_the_defect": "most", "chemical_potentials_from_elements_at_0_K_eV": {"Li": -2.52}, "in_equilibrium_with": ["elemental P", "solid Mg₃(PO₄)₂ from the Materials Project", "solid LiMg₃(PO₄)(P₂O₇) from the Materials Project"]}, "unpaired_electrons": {"+1": 0, "0": 1}}, "ground_state": {"method": "r²SCAN", "program": "our DFT code", "energy_above_hull_meV_per_atom": 0, "magnetic_order": "none"}, "notes_on_the_results": {"notes": ["Aligned by the mean electrostatic potential, HSE06's valence-band top lies 0.88 eV below r²SCAN's, and its conduction-band bottom 0.31 eV above r²SCAN's, whose gap is 6.31 eV with the supercell's settings. Unless it is said below, a deep level stays put while those edges move, so its depth changes by that edge's shift.", "It isn't known whether the defect can turn negative.", "At a charge of +1, it has 7 O at 2.01 to 2.37 Å. At a charge of 0 the defect has the localised electron. 35% of its orbital is on one P, with 57% in all on four O nearby. The P's 4 bonds to O, of 1.50 to 1.60 Å, lengthen by between 0.04 and 0.45 Å. The P moves 0.27 Å relative to those neighbours.", "From its element at 0 K, whatever else that would form, it costs 2.52 eV less.", "The following capture's numbers are only for information, and aren't settled, since the energy of one of its two charges isn't. At a charge of 0 the defect can capture a hole from the valence-band top, which frees 5.12 eV. The atoms then move, by 5.8 amu^½ Å in mass-weighted distance, and give 3.49 eV to phonons, so the emission peaks at 1.63 eV. Of that relaxation, 0.48 eV is the correction for the cell's size, mostly for the ions' polarisation beyond it. The motion and its forces are only those within the cell. By the forces that set off that motion, the phonons' mean energy is 58 meV, and so the Huang–Rhys factor is 60. That makes the band 1.06 eV wide at half its height in the cold, and 1.18 eV at 300 K. The two states' parabolas cross 0.19 eV up, which is the classical barrier to capture without light. Any error in HSE06's gap passes into these energies.", "At a charge of 0 the electron is loosely trapped. In our tests such ones came out up to 1.1 eV deeper than in HSE06, so that charge's energy and levels aren't settled.", "These numbers aren't settled, and are only for information. With the Fermi level at the valence-band top, the formation energy came out at 2.99 eV at a charge of 0. A localised carrier's energy is from an orbital of the distorted cell without it, and moves with its band edge from r²SCAN to HSE06. Counted from the valence-band top, the runs put the level (+1/0) at 5.12 eV.", "O₂ is taken as no richer than at 1000 K and 1 bar, and all else is at 0 K. With the Fermi level less than 2.13 eV above the valence-band top its energy is below zero, so it would form until it had pushed the Fermi level back.", "Another form of this crystal is 4 meV per atom lower, so this one may be unstable to a distortion that this supercell can't hold."]}, "run_times": {"this_property": ["Our DFT code, r²SCAN single point (11 atoms, 80 k-points): 5 s on 4 vCPUs (AMD EPYC).", "Our DFT code, HSE06 single point with band energies (11 atoms, 48 k-points, bands at 2 k-points): 16 s on 16 vCPUs (AMD EPYC).", "Our DFT code, r²SCAN single point with band energies (11 atoms, 192 k-points, bands at 4 k-points): 6 s on 4 vCPUs (AMD EPYC).", "Our DFT code, r²SCAN DFPT Γ-point phonons, permittivity and Born charges with their ground state (11 atoms, 80 k-points, further k-points of its own for the field's response): 13 s on 16 vCPUs (AMD EPYC).", "pydefect, finite-size charge corrections, 12 runs: 2 to 4 s each on 4 vCPUs, summing to 33 s.", "Its runs, timed or not, include those on the perfect crystal, and any on an element, but not those behind its hull of competing phases."]}}